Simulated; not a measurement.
{"formula": "Bi8Se7", "space_group": "P-3m1", "property": "orbital make-up of the electronic states", "method": {"name": "r²SCAN+rVV10, with Löwdin's projections of the states", "program": "our DFT code", "known_error": "In our tests on 61 crystals, our DFT code and VASP agreed within 0.05 eV on a centre and 1 point on a share nine times in ten, but another choice of orbitals often changes a share by 10 to 60% of itself, and typically moves a centre by 0.1 eV, or by 0.3 for an early metal's d and 0.7 for a metal's p."}, "notes": ["Our DFT code projects the states on free atoms' orbitals, made orthogonal by Löwdin's method, and our own script averages over energy, so counts and shares are approximate.", "A shell's centre is the mean energy of the middle 80% of its filled states, over all its element's atoms, and its marks are the means around their 10% and 90% points. Its count includes its share of the bonds, so a formally empty shell has one too.", "Energies are from the Fermi level, and states are counted down to −17 eV. A shell may have gaps between its marks, so its centre is a mean and needn't be a level. Weight in a distant band can pull a mark far out, and the centre too.", "Densities of states are of both spins, and are converged to about 5%, except beside narrow peaks and in dips. Those at the Fermi level are averaged over about 0.1 eV, so beside a steep edge they take in its tail.", "The rest of the states lies in shells that aren't named, such as most elements' outer s, or in no orbital, as between the atoms.", "These states are calculated without spin–orbit coupling, which would split Bi 6p and Se 4p."], "caution": "The crystal's structure or ground state is in some doubt; see the notes after the results.", "structure": {"cell": {"a": 4.237, "c": 87.811}, "sites": [["Bi", "2c", 0, 0, 0.0685], ["Bi", "2c", 0, 0, 0.1356], ["Bi", "2c", 0, 0, 0.3333], ["Bi", "2c", 0, 0, 0.4004], ["Bi", "2d", "1/3", "2/3", 0.0213], ["Bi", "2d", "1/3", "2/3", 0.0883], ["Bi", "2d", "1/3", "2/3", 0.2861], ["Bi", "2d", "1/3", "2/3", 0.3532], ["Bi", "2d", "1/3", "2/3", 0.4901], ["Bi", "2d", "1/3", "2/3", 0.5571], ["Bi", "2d", "1/3", "2/3", 0.7567], ["Bi", "2d", "1/3", "2/3", 0.8216], ["Se", "1a", 0, 0, 0], ["Se", "2c", 0, 0, 0.1954], ["Se", "2c", 0, 0, 0.265], ["Se", "2c", 0, 0, 0.4603], ["Se", "2d", "1/3", "2/3", 0.1567], ["Se", "2d", "1/3", "2/3", 0.2263], ["Se", "2d", "1/3", "2/3", 0.4217], ["Se", "2d", "1/3", "2/3", 0.6169], ["Se", "2d", "1/3", "2/3", 0.6964], ["Se", "2d", "1/3", "2/3", 0.8819], ["Se", "2d", "1/3", "2/3", 0.9614]], "relaxed_in": "r²SCAN+rVV10", "starting_structure": "a calculated one from the Materials Project"}, "values": {"filled_shells": {"Bi 6s": {"electrons_per_atom": 1.9, "centre_eV": -10.93, "lower_mark_eV": -13.7, "upper_mark_eV": -5.4}, "Bi 6p": {"electrons_per_atom": 2.6, "centre_eV": null, "lower_mark_eV": null, "upper_mark_eV": -0.9}, "Se 4p": {"electrons_per_atom": 4.5, "centre_eV": -3.33, "lower_mark_eV": -6.0, "upper_mark_eV": -1.7}}, "states_at_the_fermi_level_per_eV_per_atom": 0.058, "mean_states_per_eV_per_atom_in_ranges_from_the_fermi_level": {"−1.5 to 0 eV": 0.32, "−0.3 to 0 eV": 0.11, "0 to 0.3 eV": 0.057, "0 to 1.5 eV": 0.43}, "shares_at_the_fermi_level_percent": {"Bi 6p": 86, "Se 4p": 7, "Bi 6s": 1, "the rest": 5}, "states_at_the_fermi_level_per_eV_per_atom_of_its_element": {"Bi 6s": 0.001, "Bi 6p": 0.093, "Se 4p": 0.008}}, "ground_state": {"method": "r²SCAN+rVV10", "program": "our DFT code", "energy_above_hull_meV_per_atom": 6, "magnetic_order": "none"}, "notes_on_the_results": {"notes": ["Part of Bi 6p lies far down, among the s bands, which pull its lower mark down to −9.5 eV, and can pull its centre too, which comes out at −3.46 eV, so neither is given as a value.", "Within 1.5 eV of the Fermi level the density of states, per eV and atom and averaged over about 0.1 eV, is highest (0.83) at +1.45 eV. Within 1.5 eV of the Fermi level it is lowest (0.044) at +0.10 eV.", "The remaining notes are on the crystal's structure and ground state.", "The ground state's bands, in r²SCAN+rVV10, touch or overlap only slightly, and that functional can close a real gap."]}, "run_times": {"this_property": ["Our DFT code, r²SCAN+rVV10 single point with density of states (45 atoms, 300 k-points, 972-point k-mesh for the density of states): 14 min on 16 vCPUs (AMD EPYC)."]}}